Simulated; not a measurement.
{"material": "amorphous Si₂₉Ga₈Te₆₃", "nominal_atomic_percent": {"Ga": 8.0, "Si": 29.0, "Te": 63.0}, "how_its_cells_were_made": "A learned potential (a NEP) cooled 6 melts of about 100 atoms (starting temperature 1200 K) at 0.7 K/ps, under 0.3 GPa, and another, PET-MAD, annealed them. VASP, in r²SCAN+rVV10 without spin, then relaxed each glass's atoms and volume at 0 K. The melts were cooled under a load, which was chosen to bring six trial glasses near their measured densities. So fast a quench leaves more disorder than a real glass has, and the composition may really crystallise or unmix.", "cells": 6, "density": {"method": "The volume that VASP's r²SCAN+rVV10 gave after the learned potential's quench.", "known_error": "It was about 4% under the measured density in 32 chalcogenide glasses and films.", "g_per_cm3": 4.47}, "thermal_conductivity": {"method": "Calculated by the harmonic theory of Allen and Feldman, in r²SCAN+rVV10 without spin, by our plane-wave PAW DFT code. That relaxed each cell's atoms again at its volume, to 0.003 eV/Å, and found its force constants by perturbation theory, at 420 eV and Γ. They were interpolated to 4×4×4 wavevectors, with the long-ranged forces of the Born charges. Those forces are left out in cells 1 and 6, where the filled and empty levels at that k-point, which may be a defect's, lie within 0.5 eV, and the levels there are smeared by 0.05 eV. A mode's diffusivity sums its couplings to the others by the heat flux, and we gave that sum's delta function a Gaussian's standard deviation of 0.35 to 0.36 meV, which is four spacings of the lower half of the modes. The modes have Bose–Einstein statistics, and the structure is frozen at every temperature. Anharmonicity, the long free paths of sound waves, any electrons' heat and a film's interfaces are left out.", "known_error": "It usually reads low, and it failed its check on changes. For about 35 chalcogenide glasses and films at room temperature, it gave a median of about 0.75 of the measured value, and 0.6 to 1.15 for eight in ten. Most bulk selenides read about 0.7, as did Ge₂Sb₂Te₅, the best-measured film, while one laboratory's films and two Te-rich glasses mostly read high. It followed the changes among bulk Ge–Ga–Se glasses, but among like tellurides it did worse than assuming none. Other temperatures are unchecked, and many such glasses soften or crystallise below 600 K.", "numerical_tests": "In tests on about ten chalcogenide cells, another k-point moved the value at 300 K by up to 4%, and the recommended 500 eV by about 1% at most. Leaving out the Born charges' forces lowered it by 2 to 6%. VASP's force constants, with our own sum, gave 7% more in one cell. Twice the atoms moved GeSe₂'s by −1 ± 3%.", "cautions": ["Some of these results are doubtful; see the notes after them."], "at_300_k_w_per_m_k": 0.12, "its_standard_error_over_the_cells": 0.003, "by_cell_at_300_k_w_per_m_k": {"1": 0.118, "2": 0.118, "3": 0.127, "4": 0.116, "5": 0.113, "6": 0.129}, "thermal_diffusivity_at_300_k_mm2_per_s": 0.11, "by_temperature_w_per_m_k": {"100 K": 0.109, "150 K": 0.115, "200 K": 0.118, "250 K": 0.119, "300 K": 0.12, "400 K": 0.121, "500 K": 0.122, "600 K": 0.122}, "notes_on_the_results": {"cautions": ["In cell 3, some interpolated modes away from Γ are imaginary, and are left out."]}}, "minimum_thermal_conductivity": {"method": "Cahill and Pohl's formula, for comparison, with the speeds of sound from Voigt's averages of VASP's r²SCAN+rVV10 elastic constants. For those a learned potential proposed how the ions follow a strain.", "known_error": "It reads high. For about 35 chalcogenides, the value at 300 K was a median 1.3 times the measured one, and 1.1 to 2.1 for eight in ten. Such cells' Young's moduli average about 14% under the measured ones, so the speeds are probably a little low.", "longitudinal_and_transverse_speeds_km_per_s": [2.35, 1.31], "at_300_k_w_per_m_k": 0.25, "at_high_temperature_w_per_m_k": 0.26}, "thermodynamics": {"method": "Our harmonic sums over the same r²SCAN+rVV10 modes of our DFT code, at constant volume.", "known_error": "They weren't checked against measurements. They leave out anharmonicity, expansion, the glass transition and the configurational entropy.", "heat_capacity_j_per_g_k": {"100 K": 0.175, "150 K": 0.208, "200 K": 0.227, "250 K": 0.238, "300 K": 0.245, "400 K": 0.253, "500 K": 0.257, "600 K": 0.26}, "vibrational_entropy_at_300_k_j_per_k_and_mole_of_atoms": 40.9, "zero_point_energy_mev_per_atom": 30.4}, "vibrations": {"method": "Our sums over the same harmonic r²SCAN+rVV10 modes and Allen–Feldman diffusivities of our DFT code, with the cells pooled. A participation ratio is 1 where all atoms share a mode's energy equally.", "known_error": "They weren't checked against measurements. In four cells of various glasses, VASP's wavenumbers agreed within about 5 cm⁻¹ (root mean square). So small a cell describes the lowest band poorly, and overstates a localised mode's participation ratio.", "columns": ["per cent of the modes", "their mean diffusivity in mm²/s", "per cent of the conductivity at 300 K", "their mean participation ratio at Γ", "per cent of the infrared intensity at Γ, by the Born charges of cells 2, 3, 4 and 5"], "by_wavenumber_per_cm": {"0 to 50": [18.3, 0.286, 51.4, 0.34, 1.1], "50 to 100": [28.7, 0.132, 37.0, 0.36, 3.3], "100 to 150": [14.9, 0.037, 5.3, 0.19, 3.1], "150 to 200": [6.0, 0.007, 0.4, 0.05, 7.3], "200 to 250": [6.1, 0.011, 0.6, 0.06, 15.2], "250 to 300": [2.6, 0.008, 0.2, 0.05, 7.1], "300 to 350": [8.8, 0.035, 2.5, 0.08, 35.7], "350 to 400": [10.0, 0.032, 2.5, 0.09, 24.1], "400 to 450": [1.8, 0.006, 0.1, 0.04, 1.9], "450 to 500": [2.6, 0.002, 0.0, 0.03, 1.3], "500 to 550": [0.1, 0.001, 0.0, 0.03, 0.0]}}, "dielectric_response": {"method": "Perturbation theory in r²SCAN+rVV10 by our DFT code, on one shifted k-point, with the ions' part from the harmonic modes at Γ. One soft mode can dominate that part in a cell, so these are medians over cells 2, 3, 4 and 5.", "known_error": "These weren't checked against measurements, and defect levels in a quenched cell's gap can inflate them. In 99 chalcogenide cells the electronic constant was a median 6% above that of a method in VASP, and the static one 9%. In cells 2, 3, 4 and 5, the program warned that the k-points may be too few for this response.", "electronic_dielectric_constant": 8.5, "static_dielectric_constant": 11.1, "mean_born_charges_e": {"Ga": 2.17, "Si": 1.63, "Te": -1.03}}, "run_times": ["r²SCAN+rVV10 relaxation, perturbation theory and Allen–Feldman sums in our DFT code, 2 runs (100 atoms): 3,180 to 3,731 s each on 16 vCPUs (AMD EPYC).", "r²SCAN+rVV10 relaxation, perturbation theory with a field and Allen–Feldman sums in our DFT code, 4 runs (100 atoms): 3,447 to 4,107 s each on 16 vCPUs (AMD EPYC)."]}